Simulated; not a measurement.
{"formula": "KMgBr2Cl", "space_group": "P2_1/m", "property": "band gap", "method": {"name": "HSE06, without phonons or spin–orbit coupling, but for the values that name the coupling", "program": "dft"}, "notes": ["HSE06's band edges were sought on its k-mesh, at points where the ground state's bands lie at or near their edges, and where its own levels pointed to a narrower gap. So a place that symmetry doesn't fix is usually taken from those bands, and is only rough.", "Coordinates of k are in the reciprocal axes of the conventional cell."], "values": {"band_gap_eV": 5.51, "gap_type": "indirect", "valence_top_at": "near k = (0.24, 0.04, 0.35)", "conduction_bottom_at": "Γ", "least_direct_gap_eV": 5.58, "least_direct_gap_at": "Γ", "band_gap_with_spin_orbit_eV": 5.47}, "structure": {"cell": {"a": 8.507, "b": 4.028, "c": 8.333, "beta": 100.3}, "sites": [["K", "2e", 0.1952, 0.25, 0.3536], ["Mg", "2e", 0.3454, 0.25, 0.8294], ["Br", "2e", 0.5988, 0.25, 0.3646], ["Br", "2e", 0.6687, 0.25, 0.9456], ["Cl", "2e", 0.0697, 0.25, 0.7209]], "relaxed_in": "r²SCAN+rVV10", "starting_structure": "a calculated one from the Alexandria database"}, "ground_state": {"method": "r²SCAN+rVV10", "program": "dft", "energy_above_hull_meV_per_atom": 48, "band_gap_eV": 4.97, "magnetic_order": "none"}, "notes_on_the_results": {"notes": ["The gap with spin–orbit coupling is HSE06's, less the 0.04 eV that the coupling takes from the gap in r²SCAN on this structure."], "on_the_method": {"known_error": "In our tests on ten ionic halides to which it gave 4 to 6 eV, HSE06 was 1.1 to 2.6 eV narrower than the measured band gap."}}, "run_times": {"this_property": ["HSE06 single point with band energies (10 atoms, 30 k-points, bands at 7 k-points): 10 s on 16 vCPUs (Intel Xeon).", "r²SCAN single point, 2 runs (10 atoms): 9 s (36 k-points) and 15 s (150 k-points) on 4 vCPUs (Intel Xeon).", "r²SCAN single point with band energies (10 atoms, 36 k-points, bands at 93 k-points): 3 s on 16 vCPUs (AMD EPYC).", "r²SCAN single point with band energies, 2 runs (10 atoms, 36 k-points): 8 s (bands at 15 k-points) and 9 s (bands at 16 k-points) on 4 vCPUs (Intel Xeon).", "r²SCAN+SOC single point with band energies (10 atoms, 36 k-points, with a search for the band edges over many further k-points): 8 s on 16 vCPUs (Intel Xeon).", "Together these used 8.3 vCPU-minutes.", "Of these, the runs added for a study of the band edges with spin–orbit coupling (methods run: r²SCAN, r²SCAN+SOC) used 5.7 vCPU-minutes.", "A calculation may also rest on runs that weren't added for it."]}}